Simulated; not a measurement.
{"formula": "IrCuZn", "space_group": "P3m1", "property": "relaxed structure and formation energy", "method": {"name": "r²SCAN", "program": "dft", "known_error": "On alloys and other crystals with few anions or none in our tests, it missed measured formation enthalpies by 0.05 eV per atom and volumes by 1.5% on average. Its competing phases and elements may have used any of our builds. Put on one zero, their energies agreed within 0.13 meV per atom in nine of ten, but about one magnetic run in fifty ended in another state."}, "notes": ["A learned potential took the relaxation's first steps, and DFT finished it. No distortion of lower symmetry was looked for, except any that an order of spins or orbitals brings, so the crystal may be unstable against one.", "The values with spin–orbit coupling rest on a further run, with no atom moved. All the others leave it out.", "The hull is built from a list of measured and predicted phases of these elements, in the same method. Most of those were relaxed by a learned potential and then loosely by DFT, which in a few left the potential's cell as it was.", "In our tests the cohesive energies of 22 transition metals missed by 0.4 eV per atom on average, and a compound carries its elements' errors in proportion.", "The states at the Fermi level are averaged over about 0.1 eV.", "The formation energy is relative to fcc Ir, fcc Cu and hcp Zn.", "Our list of phases has no other structure of this formula, so none was compared."], "values": {"formation_energy_eV_per_atom": -0.056, "energy_above_hull_meV_per_atom": 104, "cohesive_energy_eV_per_atom": 4.22, "band_gap_eV": 0.0, "states_at_fermi_level_per_eV_per_atom": 0.57, "unenhanced_sommerfeld_coefficient_mJ_per_K2_per_mol_of_atoms": 1.34, "density_g_per_cm3": 13.46, "volume_Å3_per_atom": 13.21, "magnetic_order": "none", "formation_energy_with_spin_orbit_eV_per_atom": -0.064, "band_gap_with_spin_orbit_eV": 0.0, "states_at_fermi_level_with_spin_orbit_per_eV_per_atom": 0.51, "dimensions_of_bonding": 3, "is_polar": true, "nearest_neighbours_Å": {"Cu–Zn": 2.54, "Ir–Zn": 2.63}, "neighbours": {"Ir": "3 Zn at 2.63 Å, 3 Cu at 2.64 Å and 6 Ir at 2.70 Å [cuboctahedron]", "Cu": "3 Zn at 2.54 Å, 3 Ir at 2.64 Å and 6 Cu at 2.70 Å [cuboctahedron]", "Zn": "3 Cu at 2.54 Å, 3 Ir at 2.63 Å and 6 Zn at 2.70 Å [cuboctahedron]"}, "lowest_mixture_of_other_formulas": [{"formula": "IrZn", "space_group": "C2/m", "share_of_atoms": 0.667, "formation_energy_eV_per_atom": -0.24, "structure_is_from": "OQMD"}, {"formula": "Cu", "share_of_atoms": 0.333}], "energy_above_that_mixture_meV_per_atom": 104}, "structure": {"cell": {"a": 2.704, "c": 6.258}, "sites": [["Ir", "1a", 0, 0, 0], ["Cu", "1b", "1/3", "2/3", 0.3408], ["Zn", "1c", "2/3", "1/3", 0.662]], "relaxed_in": "r²SCAN", "before_relaxation": {"source": "a calculated one from the Alexandria database", "space_group": "P3m1", "cell": {"a": 2.736, "c": 6.333}, "sites": [["Ir", "1a", 0, 0, 0], ["Cu", "1b", "1/3", "2/3", 0.3389], ["Zn", "1c", "2/3", "1/3", 0.6629]]}}, "notes_on_the_results": {"notes": ["No lower state came from starting with parallel or opposed spins. The first, coarse run had moments, which died in the relaxation."]}, "run_times": {"relaxation_and_ground_state": ["The learned potential PET-MAD, first guess at the structure, which DFT may not use (3 atoms): 14 s on 4 vCPUs (Intel Xeon).", "r²SCAN single point, 10 runs: from 8 s (3 atoms, 882 k-points, light settings) to 52 s (6 atoms, 576 k-points, spin-polarised, light settings) on 4 vCPUs (Intel Xeon), summing to 3.9 min.", "r²SCAN relaxation, 2 runs (3 atoms, 1,125 k-points, spin-polarised, 5 steps): 14 to 29 s each on 4 vCPUs.", "r²SCAN relaxation (3 atoms, 6,336 k-points, 5 steps): 21 s on 16 vCPUs (Intel Xeon).", "r²SCAN single point with band energies (3 atoms, 1,125 k-points, bands at 624 k-points): 32 s on 4 vCPUs (Intel Xeon).", "r²SCAN single point with density of states (3 atoms, 3,888 k-points): 44 s on 4 vCPUs (Intel Xeon).", "r²SCAN+SOC single point with density of states (3 atoms, 3,888 k-points): 22 s on 16 vCPUs (Intel Xeon).", "Together these used 36 vCPU-minutes."]}}